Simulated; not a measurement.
{"material": "a (001) superlattice of rock-salt MgO and CaO, with 3 and 1 planes of cations in turn, stress-free", "wanted": "its energy against competing phases", "series": ["a (001) superlattice of rock-salt MgO and another oxide, with 3 and 1 planes of cations in turn, stress-free: that oxide changes", "a (001) superlattice of rock-salt MgO and CaO, stress-free: the number of planes of each changes", "a (hkl) superlattice of rock-salt MgO and CaO, with 3 and 1 planes of cations in turn, stress-free: the layers' plane changes"], "method": "Plane-wave PAW DFT in VASP 6.6.1 (a patched build, r10), at 0 K and without spin, in a neutral periodic cell, Mg₆Ca₂O₈. It has a cutoff of 600 eV, mostly the GW potentials, a correction for Pulay stress, and 18 k-points, moved a quarter of a step off Γ. The learned potential PET-MAD searched for distortions from 34 shaken starts, and PBEsol relaxed its lowest minimum. Each functional relaxed the atoms and the lattice itself, and went on downhill wherever a vibration at Γ was unstable, alone or with a strain, whose stiffness was taken from the learned potential. So only distortions with this cell's period were tried. Each other phase has its own search and relaxations, in a cell and on a k-mesh of its own. HSE06's energies are for the r²SCAN+rVV10 structures, as PBEsol's on a fine k-mesh plus the hybrid's change from it on a coarse one.", "definitions": "A formula unit is that of the undoped host, MgO, with its share of any added or missing atoms. Energies have no zero-point or thermal part, and no surfaces. A cell's framework is the bonds of the cations on Mg's sites, up to 1.3 times each one's mean length. The cell counts as its phase while it keeps most of the ideal framework's bonds, gains few others, and keeps roughly its shape, so it may be tilted, distorted, or rebuilt around a dopant. Coordinations are Hoppe's effective ones. Other compounds of these elements, which weren't tried, may lie lower.", "known_errors": ["Against measurements, where the first method is judged by marks that were set beforehand.", "Whether (Be,Mg)O films grow as rock salt or as wurtzite, in r²SCAN+rVV10, PBEsol, the LDA and HSE06: it's right in 2, 2, 2 and 2 of 2 (mark 100%). That passes.", "No superlattice has a check against measurements.", "No energy of splitting has a check against measurements.", "In four cases, finer k-meshes moved these energies by up to 1.5 meV per formula unit (6% of that difference), and HSE06's by up to 4 meV (1% of that one).", "The learned potential slightly favours polar forms. Of the first 135 cells that were searched again from another seed, two ended lower, by 1 and 4 meV per formula unit. "], "a_formula_unit_could_split_into": {"rock-salt MgO": 0.75, "rock-salt CaO": 0.25}, "its energy over the compounds into which it could split, in meV per formula unit": {"r²SCAN+rVV10": 241.8, "PBEsol": 198.4, "LDA": 210.7, "HSE06": 232.0, "methods_agree_on_the_sign": "yes"}, "each_phase_in_r²SCAN+rVV10": {"rock-salt": {"space_group": "P4/mmm", "a_b_c_A": [4.401, 4.401, 4.334], "volume_per_formula_unit_A3": 20.99, "mean_bond_A_and_coordination": {"Mg": [2.159, 5.8], "Ca": [2.229, 5.9]}, "framework's_bonds": {"ideal": 48, "lost": 0, "new": 0}, "largest_shift_from_an_ideal_site_A": 0.14, "HSE06_gap_eV": 5.59}, "rock-salt MgO": {"space_group": "Fm-3m", "a_b_c_A": [4.187, 4.187, 4.187], "volume_per_formula_unit_A3": 18.35, "mean_bond_A_and_coordination": {"Mg": [2.093, 6.0]}, "framework's_bonds": {"ideal": 48, "lost": 0, "new": 0}, "largest_shift_from_an_ideal_site_A": 0.0, "HSE06_gap_eV": 6.66}, "rock-salt CaO": {"space_group": "Fm-3m", "a_b_c_A": [4.777, 4.777, 4.777], "volume_per_formula_unit_A3": 27.25, "mean_bond_A_and_coordination": {"Ca": [2.388, 6.0]}, "framework's_bonds": {"ideal": 48, "lost": 0, "new": 0}, "largest_shift_from_an_ideal_site_A": 0.0, "HSE06_gap_eV": 5.34}}, "run_times": ["a search with the learned potential PET-MAD, 3 runs (16 atoms): 26 to 34 s each on 16 vCPUs (AMD EPYC).", "PBEsol relaxation in VASP, 6 runs (16 atoms): 27 to 160 s each on 16 vCPUs (AMD EPYC, Intel Xeon).", "PBEsol forces on displaced atoms in VASP, 3 runs (16 atoms): 86 to 301 s each on 16 vCPUs (AMD EPYC, Intel Xeon).", "r²SCAN+rVV10 relaxation in VASP, 3 runs (16 atoms): 354 to 951 s each on 16 vCPUs (AMD EPYC).", "PBEsol permittivity and Born charges by perturbation theory in VASP, 4 runs (16 atoms): 111 to 528 s each on 16 vCPUs (AMD EPYC, Intel Xeon).", "r²SCAN+rVV10 forces on displaced atoms in VASP, 3 runs (16 atoms): 383 to 694 s each on 16 vCPUs (AMD EPYC).", "r²SCAN+rVV10 relaxation under constant forces in VASP (16 atoms): 368 s on 16 vCPUs (AMD EPYC).", "r²SCAN+rVV10 levels on a fine mesh in VASP (16 atoms): 306 s on 16 vCPUs (AMD EPYC).", "PBEsol relaxation under constant forces in VASP (16 atoms): 72 s on 16 vCPUs (AMD EPYC).", "PBEsol levels on a fine mesh in VASP, 4 runs (16 atoms): 38 to 185 s each on 16 vCPUs (AMD EPYC, Intel Xeon).", "LDA relaxation in VASP, 3 runs (16 atoms): 36 to 184 s each on 16 vCPUs (AMD EPYC, Intel Xeon).", "LDA forces on displaced atoms in VASP, 3 runs (16 atoms): 42 to 172 s each on 16 vCPUs (AMD EPYC).", "LDA permittivity and Born charges by perturbation theory in VASP (16 atoms): 150 s on 16 vCPUs (AMD EPYC).", "LDA relaxation under constant forces in VASP (16 atoms): 57 s on 16 vCPUs (AMD EPYC).", "LDA levels on a fine mesh in VASP (16 atoms): 200 s on 16 vCPUs (AMD EPYC).", "HSE06 single point in VASP, 3 runs (16 atoms): 140 to 356 s each on 32 vCPUs (AMD EPYC, Intel Xeon).", "dielectric-dependent hybrid single point in VASP (16 atoms): 298 s on 32 vCPUs (AMD EPYC)."]}